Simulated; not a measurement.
{"formula": "Hf2ZrCo2", "space_group": "P4/mbm", "property": "magnetic ground state among collinear orders", "method": {"name": "r²SCAN", "program": "dft", "known_error": "On metals of V to Ni other than oxides and halides in our tests, it told rightly whether a magnet has a net moment or is an antiferromagnet in 82 of 96, made strong magnets' net moments 14% too large on average, and gave moments to 13 of 22 that have no magnetic order. Its competing phases and elements may have used any of our builds. Put on one zero, their energies agreed within 0.13 meV per atom in nine of ten, but about one magnetic run in fifty ended in another state."}, "notes": ["The moments are spins alone, and a site's is that within a sphere whose radius is about 0.4 of its atom's shortest bond.", "The values with spin–orbit coupling rest on a further run, with no atom moved and the spins started along c. All the others leave it out.", "r²SCAN puts the magnetic metals Cr, Fe and Co too low in energy beside many of their compounds, so one that has been made can seem unstable, most of all where that element is among its competing phases.", "Plain r²SCAN's moments in the antiferromagnetic metals that we tested were about right where the measured ones are large, but 1 to 2 μB too high where those are about 2 μB or less. Plain r²SCAN also gives moments, small or large, to many metals that have no magnetic order."], "caution": "Some of these results are doubtful; see the notes after them.", "structure": {"cell": {"a": 7.303, "c": 3.239}, "sites": [["Hf", "4g", 0.1595, 0.6595, 0], ["Zr", "2b", 0, 0, 0.5], ["Co", "4h", 0.3682, 0.8682, 0.5]], "relaxed_in": "r²SCAN", "starting_structure": "a calculated one from the Alexandria database"}, "values": {"magnetic_order": "antiferromagnetic", "kind_of_order_is_decided_in_this_method": true, "net_moment_μB_per_formula_unit": 0.0, "site_moments_μB": {"Hf": [0.04, -0.04], "Co": [1.08, -1.08]}, "with_spin_orbit": {"sizes_of_spin_moments_μB": {"Co": 1.07}}, "without_it_on_the_same_k_points": {"sizes_of_spin_moments_μB": {"Co": 1.08}}, "list_of_orders": [{"order": "the ground state's order (spins opposed in none of the Co–Co pairs at 2.71 Å, none at 3.23 Å, all at 4.04 Å and none at 5.72 Å)", "energy_meV_per_magnetic_atom": -27}, {"order": "spins opposed in none of the Co–Co pairs at 2.71 Å, none at 3.23 Å, half at 4.04 Å and all at 5.72 Å", "energy_meV_per_magnetic_atom": -12.8}, {"order": "spins opposed in half of the Co–Co pairs at 2.71 Å, none at 3.23 Å, half at 4.04 Å and half at 5.72 Å", "energy_meV_per_magnetic_atom": -11.9}, {"order": "spins opposed in all of the Co–Co pairs at 2.71 Å, none at 3.23 Å, half at 4.04 Å and all at 5.72 Å", "energy_meV_per_magnetic_atom": -7.8}, {"order": "parallel spins (0.8 μB on Co)", "energy_meV_per_magnetic_atom": 0}]}, "ground_state": {"method": "r²SCAN", "program": "dft", "energy_above_hull_meV_per_atom": 181}, "notes_on_the_results": {"notes": ["By their coarse meshes of k-points, the list's energies can be several meV off.", "Spins are parallel out to 3.24 Å, and opposed in all of the Co–Co pairs at 4.04 Å and in none at 4.23 Å. The spins form (100) layers 1.7 to 1.9 Å apart, two up and two down.", "This is the lowest state found from 12 collinear starts. The list's distances and energies, per Co, are from rougher runs with fewer k-points, on the structure relaxed from parallel spins. With the two compared states relaxed and with the full k-points, this state lies 27 meV per Co below parallel spins. The list leaves out further states, from +1.3 up."]}}